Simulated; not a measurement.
{"formula": "KCr3Se3", "space_group": "P6_3/m", "property": "lattice thermal conductivity", "of": {"temperature_K": 300}, "method": {"name": "the phonons' Boltzmann equation with three-phonon, four-phonon and isotope scattering but none by spins, and wave-like tunnelling between branches, on forces from r²SCAN", "program": "The DFT code, phono3py 4.13 and FourPhonon 1.3, with our own scripts for the force constants", "known_error": "In our test of r²SCAN near 300 K on 44 crystals that are bonded in three dimensions, it lay typically 13% above single crystals' measured values and 50% above polycrystals', and one in ten was off by a factor of 2. None of those was a metal or a magnet, or held hydrogen."}, "notes": ["The crystal is taken as perfectly ordered, and any mixing of its elements on one kind of site, as in a solid solution, would usually lower the conductivity, and greatly if their masses differ widely.", "The conductivity is a mean over directions, for the perfect lattice as it is at 0 K, whether or not that survives to this temperature.", "The force constants were fitted to the forces in 86 randomly displaced supercells, with Born charges found by perturbation theory with PBEsol+U, on the crystal as relaxed in that, with a U of 2.8 eV on Cr.", "The forces are those of the antiferromagnetic state that was calculated, at 0 K. Heat that the spins carry is left out, and so is their scattering of phonons. That scattering would lower the lattice's part, above all where the spins are disordered. In our test at 300 K, MnF₂, MnO and MnTe, and NiO and Fe₂O₃ with a U, came out at 0.7 to 1.4 times their measured conductivities, but Cr₂O₃ at 3.4 times.", "The strongest bonds set the cubic forces' share, which says little of a loosely held atom.", "The carriers' medians are weighted by the heat that each mode carries, and that of the free path needn't be the product of the other two. These medians follow whichever modes still carry the heat, so more scattering can raise them.", "The carriers' speed along a direction is only its part that way, and the figures that name no direction are of the mean.", "Branches are counted from the lowest at each wavevector.", "The phonons' mesh has 637 wavevectors, and a listed mode's share of the heat is that of all its equivalent wavevectors together. The modes nearest Γ also stand for the longer waves that the mesh misses, so their shares, and those of the lowest frequencies, depend on the mesh. The four-phonon rates are sampled at random, so the lifetime and share of a mode that is scattered mostly that way can be far off.", "Tunnelling between branches is in the conductivity, and is left out of the shares of the heat and of the medians.", "The heat capacity and the diffusivity too are the vibrations' alone.", "Wavevectors q are in the reciprocal axes of the conventional cell.", "The remaining notes are on the crystal's structure and ground state.", "r²SCAN can choose the wrong magnetic order, or give one to a crystal that really has none.", "r²SCAN puts the magnetic metals Cr, Fe and Co too low in energy beside many of their compounds, so this crystal's energy above the hull may be too high."], "caution": "The crystal's structure or ground state is in some doubt; see the notes after the results.", "values": {"conductivity_W_per_m_K": 2.1, "conductivity_by_axis_W_per_m_K": {"a": 0.48, "b": 0.48, "c": 5.5}, "isotopically_pure_conductivity_W_per_m_K": 2.2, "conductivity_in_100_nm_grains_W_per_m_K": 1.7, "conductivity_by_axis_within_one_100_nm_grain_W_per_m_K": {"a": 0.37, "b": 0.37, "c": 4.5}, "frequency_below_which_heat_is_carried_in_100_nm_grains_cm-1": {"50%": 57, "90%": 177}, "percent_of_heat_by_the_lowest_three_branches_in_100_nm_grains": 47, "lattice_thermal_diffusivity_mm2_per_s": 1.3, "isochoric_heat_capacity_MJ_per_m3_K": 1.7, "heat_carriers": {"median_free_path_nm": 12, "median_speed_km_per_s": 1.8, "median_lifetime_ps": 6.0, "percent_of_heat_capacity_that_carries_half_the_heat": 2.5}, "heat_carriers_along_the_best_direction": {"median_speed_km_per_s": 1.7, "median_lifetime_ps": 5.4, "percent_of_heat_capacity_that_carries_half_the_heat": 2.7}, "heat_carriers_along_the_worst_direction": {"median_speed_km_per_s": 1.1, "median_lifetime_ps": 16, "percent_of_heat_capacity_that_carries_half_the_heat": 0.2}, "frequency_below_which_heat_is_carried_cm-1": {"50%": 55, "90%": 142}, "percent_of_heat_by_frequency_cm-1": {"0 to 25": 12, "25 to 50": 32, "50 to 75": 24, "75 to 100": 12, "100 to 125": 6, "125 to 150": 4, "150 to 175": 1, "175 to 200": 2, "200 to 225": 4, "over 225": 3}, "percent_of_heat_by_branch": {"1": 15, "2": 13, "3": 25, "4": 16, "5": 2, "6": 3, "7 to 42": 26}, "modes_that_carry_the_most_heat": [{"branch": 3, "at": "q = (1/7, 0, 1/13)", "equivalent_wavevectors": 12, "frequency_cm-1": 29, "speed_km_per_s": 4.3, "lifetime_ps": 17, "percent_of_heat": 5.9}, {"branch": 3, "at": "q = (0, 0, 1/13)", "equivalent_wavevectors": 2, "frequency_cm-1": 27, "speed_km_per_s": 4.7, "lifetime_ps": 71, "percent_of_heat": 5.7}, {"branch": 4, "at": "q = (1/7, 0, 2/13)", "equivalent_wavevectors": 12, "frequency_cm-1": 54, "speed_km_per_s": 4.2, "lifetime_ps": 8.1, "percent_of_heat": 2.1}, {"branch": 2, "at": "q = (1/7, 0, 1/13)", "equivalent_wavevectors": 12, "frequency_cm-1": 18, "speed_km_per_s": 2.1, "lifetime_ps": 22, "percent_of_heat": 1.8}, {"branch": 3, "at": "q = (1/7, 1/7, 1/13)", "equivalent_wavevectors": 12, "frequency_cm-1": 33, "speed_km_per_s": 3.5, "lifetime_ps": 8.4, "percent_of_heat": 1.6}, {"branch": 4, "at": "q = (1/7, 1/7, 2/13)", "equivalent_wavevectors": 12, "frequency_cm-1": 55, "speed_km_per_s": 4.0, "lifetime_ps": 7.1, "percent_of_heat": 1.6}, {"branch": 4, "at": "q = (2/7, 0, 2/13)", "equivalent_wavevectors": 12, "frequency_cm-1": 56, "speed_km_per_s": 3.9, "lifetime_ps": 7.2, "percent_of_heat": 1.5}, {"branch": 1, "at": "q = (1/7, 0, 0)", "equivalent_wavevectors": 6, "frequency_cm-1": 8, "speed_km_per_s": 1.3, "lifetime_ps": 78, "percent_of_heat": 1.5}], "heat_capacity_weighted_anharmonic_linewidth_percent_of_frequency": 1.9, "cubic_forces_at_classical_thermal_displacements_percent_of_harmonic": 21, "four_phonon_percent_of_heat_carrying_phonons_scattering": 15, "tunnelling_percent_of_conductivity": 5}, "structure": {"cell": {"a": 9.083, "c": 4.52}, "sites": [["K", "2c", "1/3", "2/3", 0.25], ["Cr", "6h", 0.0365, 0.2063, 0.25], ["Se", "6h", 0.3487, 0.2866, 0.25]], "relaxed_in": "r²SCAN", "starting_structure": "a guess, made by putting other elements into another crystal's structure, and relaxing or resizing it with learned potentials"}, "ground_state": {"method": "r²SCAN", "program": "dft", "energy_above_hull_meV_per_atom": 8, "magnetic_order": "antiferromagnetic"}, "notes_on_the_results": {"notes": ["The conductivity would be 23% higher without four-phonon scattering, and 6% lower in the relaxation-time approximation.", "Our own correction for the longest sound waves, which phono3py's mesh samples poorly, gives 8% of the conductivity.", "The grains' walls are taken to scatter every phonon. The conductivity in grains includes 0.11 W/(m K) of tunnelling, which was calculated again with the walls' scattering added to the modes' widths. The values by axis within one grain include tunnelling.", "Tunnelling isn't calculated again for the mean values without four-phonon scattering and with one isotope of each element, but is held at 0.11 W/(m K).", "By the fitted force constants, the lowest optical mode at Γ is 40 cm⁻¹, moving the atoms mostly perpendicular to c, with 80% of its kinetic energy on Se and 20% on Cr; and the lowest mode of the waves that double the cell, at M, is 23 cm⁻¹, moving the atoms mostly perpendicular to c, with 55% of its kinetic energy on Se and 39% on Cr. Under 40 cm⁻¹ the fit can be off by tens of cm⁻¹, and can hide a weak instability. A mode can be low because its atoms are heavy, so these shares needn't show which atom is held most loosely.", "A separate calculation of its harmonic spectrum, by frozen waves, found no imaginary mode at its own wavevectors.", "The remaining notes are on the crystal's structure and ground state.", "Without a U, the gap in r²SCAN of a compound with moments on an open d shell can be several times too narrow."]}, "run_times": {"this_property": ["Drawing of randomly displaced supercells: 2 s on 4 vCPUs (AMD EPYC).", "r²SCAN single point, 90 runs (spin-polarised): from 12 s (56 atoms, 4 k-points) to 2.1 min (70 atoms, 8 k-points) on 16 vCPUs, summing to 67 min.", "PBEsol+U single point, 5 runs (14 atoms, spin-polarised): from 14 s (45 k-points) to 36 s (200 k-points) on 4 vCPUs (Intel Xeon), summing to 1.7 min.", "PBEsol+U single point (14 atoms, 288 k-points, spin-polarised): 21 s on 16 vCPUs (Intel Xeon).", "PBEsol+U search for the lowest filling of the orbitals, 2 runs (14 atoms, 16 k-points, spin-polarised, light settings): 18 to 20 s each on 4 vCPUs (Intel Xeon).", "PBEsol+U relaxation (14 atoms, 112 k-points, spin-polarised, 5 steps): 18 s on 16 vCPUs (Intel Xeon).", "PBEsol+U single point with band energies, 2 runs (14 atoms, 200 k-points, spin-polarised): 14 s (bands at 58 k-points) and 29 s (bands at 25 k-points) on 16 vCPUs.", "PBEsol+U DFPT permittivity and Born charges with their ground state (14 atoms, 200 k-points, 360-point k-mesh for the density and further k-points of its own for the field's response, spin-polarised): 3.3 min on 32 vCPUs (Intel Xeon).", "phono3py and FourPhonon, phonon Boltzmann transport with three-phonon scattering and randomly sampled four-phonon processes, after a fit of force constants to given forces (14 atoms, 637 three-phonon q-points): 3.8 min on 16 vCPUs (AMD EPYC).", "Together these used 21 vCPU-hours."]}}